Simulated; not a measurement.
{"formula": "MgTc2O8", "space_group": "P-3m1", "property": "electric field gradients and quadrupole couplings", "method": {"name": "r²SCAN+rVV10", "program": "dft", "known_error": "In our tests on 74 crystals, 83 quadrupole couplings of various elements lay typically 10% from the measured ones, and within 25% four times in five, though small ones can be far off."}, "notes": ["The gradients are for atoms at rest. Vzz is the tensor's principal value of largest size. A coupling is the size of eQVzz/h, for the isotope's tabulated quadrupole moment Q (Stone, IAEA, INDC(NDS)-0833, 2021). A site's number counts its element's sites in the structure's order.", "The remaining notes are on the crystal's structure and ground state.", "The gap in r²SCAN+rVV10 is typically 20 to 30% too narrow, by our tests."], "values": {"sites": {"Mg": {"Vzz_1e21_V_per_m2": 0.107, "asymmetry": 0.0, "Vzz_axis": "along c", "isotope": "25Mg", "quadrupole_coupling_size_MHz": 0.515, "highest_NQR_line_MHz": 0.154}, "Tc": {"Vzz_1e21_V_per_m2": 1.04, "asymmetry": 0.0, "isotope": "99Tc", "quadrupole_coupling_size_MHz": 3.24, "highest_NQR_line_MHz": 0.541}, "O1": {"Vzz_1e21_V_per_m2": 3.14, "asymmetry": 0.0, "isotope": "17O", "quadrupole_coupling_size_MHz": 1.94, "highest_NQR_line_MHz": 0.583}, "O2": {"Vzz_1e21_V_per_m2": 4.12, "asymmetry": 0.27, "isotope": "17O", "quadrupole_coupling_size_MHz": 2.55, "highest_NQR_line_MHz": 0.755}}}, "structure": {"cell": {"a": 5.708, "c": 5.945}, "sites": [["Mg", "1a", 0, 0, 0], ["Tc", "2d", "1/3", "2/3", 0.2922], ["O", "2d", "1/3", "2/3", 0.5766], ["O", "6i", 0.1695, 0.8305, 0.1974]], "relaxed_in": "r²SCAN+rVV10", "starting_structure": "a guess, made by putting other elements into another crystal's structure, and relaxing or resizing it with learned potentials"}, "ground_state": {"method": "r²SCAN+rVV10", "program": "dft", "energy_above_hull_meV_per_atom": 0, "magnetic_order": "none"}, "run_times": {"this_property": ["r²SCAN+rVV10 single point with electric field gradients (11 atoms, 336 k-points): 16 s on 4 vCPUs (Intel Xeon)."]}}